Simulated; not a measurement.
{"formula": "Sc2ZnIn2", "space_group": "Amm2", "property": "relaxed structure and formation energy", "method": {"name": "r²SCAN", "program": "dft", "known_error": "On alloys and other crystals with few anions or none in our tests, it missed measured formation enthalpies by 0.05 eV per atom and volumes by 1.5% on average. Its competing phases and elements may have used any of our builds. Put on one zero, their energies agreed within 0.13 meV per atom in nine of ten, but about one magnetic run in fifty ended in another state."}, "notes": ["A learned potential took the relaxation's first steps, and DFT finished it. No distortion of lower symmetry was looked for, except any that an order of spins or orbitals brings, so the crystal may be unstable against one.", "The hull is built from a list of measured and predicted phases of these elements, in the same method. Most of those were relaxed by a learned potential and then loosely by DFT, which in a few left the potential's cell as it was.", "In our tests the cohesive energies of 22 transition metals missed by 0.4 eV per atom on average, and a compound carries its elements' errors in proportion.", "The states at the Fermi level are averaged over about 0.1 eV.", "A label such as Sc1 counts that element's sites, in the structure's order.", "The formation energy is relative to hcp Sc (ferromagnetic in r²SCAN, unlike the real metal; the moments lower that metal by about 40 meV per Sc atom), hcp Zn and tetragonal In.", "Our list of phases has no other structure of this formula, so none was compared."], "caution": "Some of these results are doubtful; see the notes after them.", "values": {"formation_energy_eV_per_atom": -0.464, "energy_above_hull_meV_per_atom": 46, "cohesive_energy_eV_per_atom": 3.33, "band_gap_eV": 0.0, "states_at_fermi_level_per_eV_per_atom": 0.51, "unenhanced_sommerfeld_coefficient_mJ_per_K2_per_mol_of_atoms": 1.21, "density_g_per_cm3": 6.14, "volume_Å3_per_atom": 20.83, "magnetic_order": "ferromagnetic", "kind_of_order_is_decided_in_this_method": false, "net_moment_μB_per_formula_unit": 0.7, "dimensions_of_bonding": 3, "is_polar": true, "nearest_neighbours_Å": {"Zn–In": 2.65, "Sc–Zn": 3.0, "Sc–In": 3.06}, "neighbours": {"Sc1": "4 Zn at 3.00 Å, 6 In (2 at 3.09 and 4 at 3.17 Å) and 3 Sc (2 at 3.22 and 1 at 3.28 Å)", "Sc2": "8 In (4 at 3.06 and 4 at 3.23 Å), 2 Zn at 3.20 Å and 3 Sc (2 at 3.22 and 1 at 3.28 Å)", "Zn": "3 In (2 at 2.65 and 1 at 2.78 Å), 6 Sc (4 at 3.00 and 2 at 3.20 Å) and 2 Zn at 3.22 Å", "In1": "1 Zn at 2.78 Å, 3 In (1 at 3.03 and 2 at 3.22 Å) and 8 Sc (4 at 3.17 and 4 at 3.23 Å) [cuboctahedron]", "In2": "2 Zn at 2.65 Å (114° apart), 3 In (1 at 3.03 and 2 at 3.22 Å) and 6 Sc (4 at 3.06 and 2 at 3.09 Å)"}, "lowest_mixture_of_other_formulas": [{"formula": "ScZnIn", "space_group": "P6_3mc", "share_of_atoms": 0.6, "formation_energy_eV_per_atom": -0.479, "structure_is_from": "OQMD"}, {"formula": "ScIn", "space_group": "P4/mmm", "share_of_atoms": 0.4, "formation_energy_eV_per_atom": -0.556, "structure_is_from": "the Materials Project"}], "energy_above_that_mixture_meV_per_atom": 46}, "structure": {"cell": {"a": 3.225, "b": 4.455, "c": 14.5}, "sites": [["Sc", "2a", 0, 0, 0], ["Sc", "2a", 0, 0, 0.2261], ["Zn", "2b", 0.5, 0, 0.417], ["In", "2b", 0.5, 0, 0.6088], ["In", "2b", 0.5, 0, 0.8179]], "relaxed_in": "r²SCAN", "before_relaxation": {"source": "a calculated one from the Alexandria database", "space_group": "Amm2", "cell": {"a": 3.223, "b": 4.48, "c": 14.664}, "sites": [["Sc", "2a", 0, 0, 0], ["Sc", "2a", 0, 0, 0.2242], ["Zn", "2b", 0.5, 0, 0.4162], ["In", "2b", 0.5, 0, 0.6082], ["In", "2b", 0.5, 0, 0.8167]]}}, "notes_on_the_results": {"notes": ["The magnetic order is undecided, since the lowest states are too close to rank with confidence. DFT often gives a metal weak moments that the real one lacks, so this one's may not be real."]}, "run_times": {"relaxation_and_ground_state": ["The learned potential PET-MAD, first guess at the structure, which DFT may not use (5 atoms): 11 s on 4 vCPUs (AMD EPYC).", "r²SCAN single point, 14 runs: from 9 s (5 atoms, 432 k-points, light settings) to 42 s (5 atoms, 936 k-points, spin-polarised) on 4 vCPUs (AMD EPYC), summing to 4.8 min.", "r²SCAN single point, 6 runs (spin-polarised): from 9 s (10 atoms, 240 k-points, light settings) to 23 s (20 atoms, 108 k-points, light settings) on 16 vCPUs (AMD EPYC), summing to 89 s.", "r²SCAN relaxation, 3 runs (spin-polarised): from 12 s (5 atoms, 360 k-points, 5 steps) to 43 s (10 atoms, 468 k-points, 4 steps) on 16 vCPUs (AMD EPYC), summing to 77 s.", "r²SCAN single point with band energies (5 atoms, 936 k-points, bands at 358 k-points, spin-polarised): 20 s on 16 vCPUs (AMD EPYC).", "Together these used 70 vCPU-minutes."]}}